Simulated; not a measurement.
{"formula": "La2O2Te", "space_group": "I4/mmm", "property": "the gap, split-off energies, and Rashba and valley splittings of an insulator", "method": {"name": "a study of the band edges with spin–orbit coupling, starting from the crystal as relaxed in r²SCAN", "program": "dft", "settings": {"functional": "r2SCAN"}, "run_in": "r²SCAN with spin–orbit coupling", "as_run": ["The DFT code calculated the crystal again in r²SCAN with spin–orbit coupling, self-consistently and with no atom moved."], "in_general": "The DFT code finds the band edges self-consistently with spin–orbit coupling, on the ground state's structure. A Rashba or other linear coefficient is half the slope at which the spins' branches part, from where time reversal joins them. In r²SCAN, split-off energies lie typically 5% under the measurements in Carrier and Wei (arXiv:cond-mat/0403409). One giant Rashba splitting matches Sakano's photoemission (arXiv:1205.3005). The gaps are too narrow. The DFT code gives the levels and spins. Our own scripts take their differences and slopes, and take the crystal field out of a split-off energy by Hopfield's model."}, "notes": ["The DFT code calculated the crystal again in r²SCAN with spin–orbit coupling, self-consistently and with no atom moved.", "The crystal has an inversion, which with time reversal keeps every level twofold, so no band's spins are split."], "structure": {"cell": {"a": 4.131, "c": 13.159}, "sites": [["La", "4e", 0, 0, 0.3409], ["O", "4d", 0, 0.5, 0.25], ["Te", "2a", 0, 0, 0]], "relaxed_in": "r²SCAN", "starting_structure": "a measured one from the Crystallography Open Database"}, "values": {"band_gap_with_spin–orbit_coupling_in_r²SCAN_in_eV": 2.28, "split-off_energy_of_the_valence_edge_in_r²SCAN_in_eV": null, "spin_splitting_at_the_valence_edge_in_r²SCAN_in_meV": 0, "linear_coefficient_of_the_valence_edge's_spin_splitting_in_r²SCAN_in_eV_Å": 0, "share_of_Rashba's_pattern_in_the_valence_edge's_spins_in_r²SCAN_in_%": 0, "share_of_the_valence_edge's_spins_on_one_axis_in_r²SCAN_in_%": null, "overall_share_of_the_valence_edge's_spins_on_one_axis_in_r²SCAN_in_%": null, "split-off_energy_of_the_conduction_edge_in_r²SCAN_in_eV": null, "spin_splitting_at_the_conduction_edge_in_r²SCAN_in_meV": 0, "linear_coefficient_of_the_conduction_edge's_spin_splitting_in_r²SCAN_in_eV_Å": 0, "share_of_Rashba's_pattern_in_the_conduction_edge's_spins_in_r²SCAN_in_%": 0, "share_of_the_conduction_edge's_spins_on_one_axis_in_r²SCAN_in_%": null, "overall_share_of_the_conduction_edge's_spins_on_one_axis_in_r²SCAN_in_%": null, "valley_splitting_of_the_valence_edge_in_r²SCAN_in_meV": 0}, "notes_on_the_results": {"notes": ["Band gap with the coupling: 2.28 eV, indirect, from Γ to the zone-boundary point k = (0, 0, 1), against 2.46 eV without it. At the valence edge's k-point the direct gap is only 56 meV wider. Here k is in the reciprocal axes of the conventional cell.", "Without the coupling, neither edge is a threefold level that lies clear of the other bands, so no split-off energy is given."]}, "run_times": {"this_calculation": ["r²SCAN+SOC single point with band energies (5 atoms, 100 k-points, with a search for the band edges over many further k-points): 14 s on 16 vCPUs (Intel Xeon)."]}}